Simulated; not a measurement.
{"formula": "Rb6AuI2Br3", "space_group": "C2/m", "property": "relaxed structure and formation energy", "method": {"name": "r²SCAN+rVV10", "program": "our DFT code"}, "notes": ["A learned potential took the relaxation's first steps, and DFT finished it. No distortion of lower symmetry was looked for, except any that an order of spins or orbitals brings, so the crystal may be unstable against one.", "The values with spin–orbit coupling rest on a further run, with no atom moved. All the others leave it out. In our tests on six compounds, our DFT code and VASP differed by 0.01 eV per atom on average in the coupling's effect on the formation energy.", "The hull is built from a list of measured and predicted phases of these elements, in the same method. Most of those were relaxed by a learned potential and then loosely by DFT, which in a few left the potential's cell as it was.", "In our tests the cohesive energies of 22 transition metals missed by 0.4 eV per atom on average, and a compound carries its elements' errors in proportion.", "A label such as Rb1 counts that element's sites, in the structure's order.", "The formation energy is relative to bcc Rb, fcc Au, solid I₂ and solid Br₂.", "Our list of phases has no other structure of this formula, so none was compared.", "In our tests on compounds of Rh, Ir, Pd, Pt or Au with oxygen or a halogen, the gap in r²SCAN+rVV10 was typically 30 to 50% narrower than HSE06's, which may itself be too wide."], "values": {"formation_energy_eV_per_atom": -1.578, "energy_above_hull_meV_per_atom": 27, "cohesive_energy_eV_per_atom": 2.92, "band_gap_eV": 3.74, "gap_is_direct": false, "least_direct_gap_eV": 3.77, "density_g_per_cm3": 3.87, "volume_Å3_per_atom": 42.99, "magnetic_order": "none", "formation_energy_with_spin_orbit_eV_per_atom": -1.561, "band_gap_with_spin_orbit_eV": 3.67, "least_direct_gap_with_spin_orbit_eV": 3.67, "dimensions_of_bonding": 3, "is_polar": false, "nearest_neighbours_Å": {"Rb–Br": 3.41, "Rb–Au": 3.5, "Rb–I": 3.58}, "neighbours": {"Rb1": "3 Br at 3.42 Å and 3 I (2 at 3.60 and 1 at 3.61 Å) [RbBr₃I₃ octahedron, angles 87 to 93°]", "Rb2": "3 Br (2 at 3.41 and 1 at 3.48 Å), 1 Au at 3.50 Å and 2 I at 3.59 Å", "Rb3": "3 Br (1 at 3.43 and 2 at 3.50 Å), 2 Au at 3.51 Å and 1 I at 3.58 Å [RbBr₃I, with angles of 89, 90, 92 and 179°]", "Au": "6 Rb (2 at 3.50 and 4 at 3.51 Å) [octahedron, angles 87 to 93°]", "I": "6 Rb at 3.58 to 3.61 Å", "Br1": "6 Rb (2 at 3.42 and 4 at 3.50 Å)", "Br2": "6 Rb at 3.41 to 3.48 Å"}, "lowest_mixture_of_other_formulas": [{"formula": "RbBr", "space_group": "Pm-3m", "share_of_atoms": 0.5, "formation_energy_eV_per_atom": -1.985, "structure_is_from": "the Materials Project"}, {"formula": "RbI", "space_group": "Fm-3m", "share_of_atoms": 0.333, "formation_energy_eV_per_atom": -1.71, "structure_is_from": "the Materials Project"}, {"formula": "RbAu", "space_group": "Cmcm", "share_of_atoms": 0.167, "formation_energy_eV_per_atom": -0.26, "structure_is_from": "Alexandria"}], "energy_above_that_mixture_meV_per_atom": 27}, "structure": {"cell": {"a": 21.619, "b": 4.945, "c": 9.93, "beta": 103.62}, "sites": [["Rb", "4i", 0.1625, 0, 0.5937], ["Rb", "4i", 0.1664, 0, 0.0706], ["Rb", "4i", 0.4954, 0, 0.2489], ["Au", "2a", 0, 0, 0], ["I", "4i", 0.3341, 0, 0.668], ["Br", "2c", 0, 0, 0.5], ["Br", "4i", 0.332, 0, 0.1653]], "relaxed_in": "r²SCAN+rVV10", "before_relaxation": {"source": "a calculated one from the Alexandria database", "space_group": "C2/m", "cell": {"a": 22.188, "b": 5.065, "c": 10.202, "beta": 103.59}, "sites": [["Rb", "4i", 0.1626, 0, 0.5915], ["Rb", "4i", 0.1673, 0, 0.071], ["Rb", "4i", 0.4962, 0, 0.2511], ["Au", "2a", 0, 0, 0], ["I", "4i", 0.3338, 0, 0.6691], ["Br", "2c", 0, 0, 0.5], ["Br", "4i", 0.333, 0, 0.1667]]}}, "notes_on_the_results": {"notes": ["The RbBr in the mixture lies 3 meV per atom below its usual form, which is in space group Fm-3m (COD 9009737).", "The RbAu in the mixture lies 20 meV per atom below a measured form, which is in space group Pm-3m (COD 1517938).", "No moments survive from a start with parallel spins.", "The band gap is indirect, from the zone-boundary point k = (0.5, 0.5, −0.5) to the zone-boundary point k = (0, 0, 0.5). The least direct gap lies at the zone-boundary point k = (0.5, 0.5, −0.5). Here k is in the reciprocal axes of the conventional cell."], "on_the_method": {"known_error": "On compounds with a large volume per atom in our tests, it missed measured formation enthalpies by 0.06 eV per atom and volumes by 1.7% on average. Its competing phases and elements may have used any of our builds. Put on one zero, their energies agreed within 0.13 meV per atom in nine of ten, but about one magnetic run in fifty ended in another state."}}, "run_times": {"relaxation_and_ground_state": ["The learned potential PET-MAD, first guess at the structure, which DFT may not use (12 atoms): 13 s on 4 vCPUs (AMD EPYC).", "Our DFT code, r²SCAN+rVV10 single point, 2 runs (12 atoms): 13 s (15 k-points) and 36 s (24 k-points, spin-polarised) on 4 vCPUs (Intel Xeon).", "Our DFT code, r²SCAN+rVV10 relaxation, 2 runs (12 atoms): 14 s (96 k-points, 2 steps) and 15 s (24 k-points, 5 steps) on 16 vCPUs (Intel Xeon).", "Our DFT code, r²SCAN+rVV10 single point with band energies, 2 runs (12 atoms, 24 k-points): 12 s (bands at 45 k-points) and 18 s (bands at 60 k-points) on 16 vCPUs.", "Our DFT code, r²SCAN+rVV10+SOC single point with band energies (12 atoms, 15 k-points, bands at 10 k-points): 13 s on 16 vCPUs (Intel Xeon).", "Together these used 23 vCPU-minutes."]}}